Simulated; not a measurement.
{"material": "Na(110) on W-ended WC(0001) (tungsten carbide structure)", "family": "metal films on conducting carbides and nitrides", "design": {"metal": "Na(110)", "substrate": "WC(0001):W"}, "interface": "Na(110) on W-ended WC(0001) (tungsten carbide structure)", "metal_structure": "bcc", "model": "A clean film on a clean face, at 0 K. It is strained to a common cell with at least six of its atoms to a layer, and never to a smaller one or a multiple of that, even where the two lattices match, so it usually meets the face at many different sites. The work of adhesion is the work to part them, or twice the metal's surface energy if that is less. The contact angle follows from it by the Young–Dupré equation.", "method": "r²SCAN+rVV10 with PAW at 450 eV, in the DFT code. The learned potential PET-MAD searched for the face's reconstruction and the film's placing, and DFT relaxed the lowest that it found, with the ceramic's lower half held and the film's outer layers rigid. There is no dipole correction. Each material's crystal and surface energy, and an insulator's band edges, were calculated once beforehand, and aren't among this design's timed runs.", "check_against_measurements": {"summary": "The work of adhesion was compared with published wetting, mostly read at second hand (Samsonov 1980, Xiao 1996, Nicholas 1998, Frage 2002, and others). Nearly all is of liquid drops, whose works were divided by 0.78, the median ratio of the liquids' measured tensions to the calculated surface energies. Only six pairs on these crystals were scored, too few for a verdict. Changes between Ag, Cu, Co and Ni on TiN were 0.89 J/m² off, against 1.68 for predicting none. The one change of substrate was 2.7 J/m² off, against a single doubtful angle for Co on ZrN, so the least change is supported only for a change of metal. On TiN and TiC, Ag, Cu, Co and Sn came out 0.5 to 1.2 J/m² too high. Pairs that reacted in the laboratory or were disputed were left out, though some are allowed here, such as Co on TiC. The angle was not scored, and the height is unchecked. Those six are all on the rock salt structure. Two that were found later, Cu on Mo₂C and Ag on Ti₂SnC, were missed by 0.1 and 0.2 J/m². The second was calculated to wet fully, so its value is just twice silver's surface energy. The other structures are unchecked, as are films of Sb, Bi and compounds.", "properties": {"work of adhesion": {"bar": "missed, with an error in a change of 1.30 J/m² where at most 0.45 was allowed, on 4 independent changes where 8 were needed", "least_change_taken_as_resolved": "1.5 J/m²"}}}, "work_of_adhesion_J_per_m2": 0.53, "work_to_part_J_per_m2": 1.44, "work_to_part_before_sides_relax_J_per_m2": 1.45, "work_to_part_by_PET_MAD_J_per_m2": 1.34, "given_back_as_sides_relax_J_per_m2": {"film": 0.01, "ceramic": 0.0}, "contact_angle_degrees": 0, "metal_surface_energy_J_per_m2": 0.26, "ceramic_surface_energy_mean_of_both_faces_J_per_m2": 5.39, "first_layer_above_highest_ceramic_atom_angstrom": 2.87, "first_layer_to_nearest_ceramic_atom": {"Na–W": {"least_angstrom": 3.01, "mean_angstrom": 3.12, "film_atoms": 7, "film_atoms_near_the_least": 7, "near_means_within_angstrom": 0.35}, "Na–C": {"least_angstrom": 4.25, "mean_angstrom": 4.36, "film_atoms": 7, "film_atoms_near_the_least": 7, "near_means_within_angstrom": 0.35}}, "in_the_top_angstrom_of_a_cell_of_the_bare_face": "1 W", "area_angstrom2": 87.8, "film_principal_strains": [0.0252, -0.0234], "angle_as_laid_between_film_shortest_in_plane_bond_and_face_shortest_repeat_degrees": 23.4, "k_mesh": [5, 2, 1], "structure_relaxed_by_PET_MAD": {"cell_angstrom": [[5.813, 0.0, 0.0], [-2.907, 15.104, 0.0], [0.0, 0.0, 29.687]], "elements": ["W", "W", "W", "W", "W", "W", "W", "W", "W", "W", "W", "W", "C", "C", "C", "C", "C", "C", "C", "C", "C", "C", "C", "C", "W", "W", "W", "W", "W", "W", "W", "W", "W", "W", "W", "W", "C", "C", "C", "C", "C", "C", "C", "C", "C", "C", "C", "C", "W", "W", "W", "W", "W", "W", "W", "W", "W", "W", "W", "W", "C", "C", "C", "C", "C", "C", "C", "C", "C", "C", "C", "C", "Na", "Na", "Na", "Na", "Na", "Na", "Na", "Na", "Na", "Na", "Na", "Na", "Na", "Na", "Na", "Na", "Na", "Na", "Na", "Na", "Na", "Na", "Na", "Na", "Na", "Na", "Na", "Na"], "positions_angstrom": [[-1.448, 12.577, 12.287], [4.362, 7.559, 12.286], [0.018, 10.067, 12.257], [1.434, 12.591, 12.272], [0.011, 5.014, 12.27], [1.437, 7.545, 12.272], [2.912, 10.066, 12.294], [5.819, -0.022, 12.288], [1.45, 2.504, 12.278], [2.914, 5.051, 12.288], [2.922, 0.017, 12.27], [4.35, 2.527, 12.278], [-1.453, 10.905, 10.897], [4.363, 5.873, 10.9], [-0.001, 8.391, 10.888], [1.459, 10.908, 10.893], [0.0, 3.353, 10.892], [1.453, 5.871, 10.892], [2.905, 8.391, 10.901], [2.906, 13.421, 10.898], [1.452, 0.835, 10.895], [2.904, 3.361, 10.9], [-0.003, 13.43, 10.895], [4.366, 0.839, 10.897], [-1.455, 12.586, 9.474], [-1.455, 7.551, 9.474], [-0.0, 10.07, 9.469], [1.454, 12.587, 9.472], [-0.0, 5.034, 9.471], [1.454, 7.552, 9.471], [2.908, 10.069, 9.474], [0.0, -0.001, 9.473], [1.453, 2.517, 9.473], [2.907, 5.035, 9.474], [2.907, 0.0, 9.471], [4.36, 2.517, 9.473], [-1.453, 10.908, 8.089], [4.36, 5.874, 8.089], [0.0, 8.391, 8.089], [1.453, 10.908, 8.089], [0.0, 3.356, 8.089], [1.453, 5.874, 8.089], [2.907, 8.391, 8.089], [2.907, 13.425, 8.089], [1.453, 0.839, 8.089], [2.907, 3.356, 8.089], [0.0, 13.425, 8.089], [4.36, 0.839, 8.089], [-1.456, 12.587, 6.59], [4.357, 7.553, 6.59], [-0.003, 10.07, 6.59], [1.45, 12.587, 6.59], [-0.003, 5.036, 6.59], [1.45, 7.553, 6.59], [2.904, 10.07, 6.59], [5.81, 0.001, 6.59], [1.45, 2.518, 6.59], [2.904, 5.036, 6.59], [2.904, 0.001, 6.59], [4.357, 2.518, 6.59], [-1.46, 10.909, 5.5], [4.353, 5.874, 5.5], [-0.007, 8.392, 5.5], [1.447, 10.909, 5.5], [-0.007, 3.357, 5.5], [1.447, 5.874, 5.5], [2.9, 8.392, 5.5], [2.9, 13.426, 5.5], [1.447, 0.84, 5.5], [2.9, 3.357, 5.5], [-0.007, 13.426, 5.5], [4.353, 0.84, 5.5], [2.489, 7.982, 15.112], [5.231, 10.125, 15.134], [2.488, 12.244, 15.106], [5.33, 14.274, 15.11], [2.52, 16.583, 15.094], [5.421, 18.705, 15.102], [5.341, 5.932, 15.111], [2.469, 5.795, 18.236], [5.373, 7.961, 18.255], [2.468, 10.107, 18.252], [5.372, 12.25, 18.262], [2.468, 14.411, 18.238], [5.379, 16.56, 18.226], [2.473, 18.744, 18.22], [2.455, 7.948, 21.21], [5.362, 10.106, 21.21], [2.455, 12.264, 21.21], [5.362, 14.421, 21.21], [2.455, 16.579, 21.21], [5.362, 18.737, 21.21], [5.362, 5.791, 21.21], [2.455, 5.791, 24.187], [5.362, 7.948, 24.187], [2.455, 10.106, 24.187], [5.362, 12.264, 24.187], [2.455, 14.421, 24.187], [5.362, 16.579, 24.187], [2.455, 18.737, 24.187]]}, "structure_relaxed_by_DFT": {"cell_angstrom": [[5.813, 0.0, 0.0], [-2.907, 15.104, 0.0], [0.0, 0.0, 29.687]], "elements": ["W", "W", "W", "W", "W", "W", "W", "W", "W", "W", "W", "W", "C", "C", "C", "C", "C", "C", "C", "C", "C", "C", "C", "C", "W", "W", "W", "W", "W", "W", "W", "W", "W", "W", "W", "W", "C", "C", "C", "C", "C", "C", "C", "C", "C", "C", "C", "C", "W", "W", "W", "W", "W", "W", "W", "W", "W", "W", "W", "W", "C", "C", "C", "C", "C", "C", "C", "C", "C", "C", "C", "C", "Na", "Na", "Na", "Na", "Na", "Na", "Na", "Na", "Na", "Na", "Na", "Na", "Na", "Na", "Na", "Na", "Na", "Na", "Na", "Na", "Na", "Na", "Na", "Na", "Na", "Na", "Na", "Na"], "positions_angstrom": [[-1.45, 12.583, 12.278], [4.362, 7.556, 12.278], [0.005, 10.067, 12.244], [1.44, 12.59, 12.257], [0.001, 5.018, 12.254], [1.442, 7.546, 12.258], [2.903, 10.069, 12.284], [5.811, -0.015, 12.274], [1.449, 2.509, 12.266], [2.906, 5.046, 12.271], [2.91, 0.012, 12.254], [4.354, 2.525, 12.264], [-1.459, 10.909, 10.917], [4.359, 5.877, 10.918], [-0.004, 8.387, 10.907], [1.459, 10.909, 10.911], [-0.001, 3.35, 10.908], [1.452, 5.871, 10.911], [2.906, 8.393, 10.921], [2.908, 13.422, 10.918], [1.447, 0.837, 10.914], [2.902, 3.362, 10.917], [-0.006, 13.428, 10.912], [4.365, 0.842, 10.914], [-1.455, 12.586, 9.466], [-1.455, 7.552, 9.466], [-0.001, 10.069, 9.462], [1.453, 12.586, 9.464], [-0.001, 5.034, 9.463], [1.453, 7.552, 9.464], [2.907, 10.069, 9.467], [-0.0, -0.001, 9.466], [1.452, 2.517, 9.464], [2.906, 5.034, 9.466], [2.906, -0.0, 9.463], [4.358, 2.517, 9.464], [-1.453, 10.908, 8.089], [4.36, 5.874, 8.089], [0.0, 8.391, 8.089], [1.453, 10.908, 8.089], [0.0, 3.356, 8.089], [1.453, 5.874, 8.089], [2.907, 8.391, 8.089], [2.907, 13.425, 8.089], [1.453, 0.839, 8.089], [2.907, 3.356, 8.089], [0.0, 13.425, 8.089], [4.36, 0.839, 8.089], [-1.456, 12.587, 6.59], [4.357, 7.553, 6.59], [-0.003, 10.07, 6.59], [1.45, 12.587, 6.59], [-0.003, 5.036, 6.59], [1.45, 7.553, 6.59], [2.904, 10.07, 6.59], [5.81, 0.001, 6.59], [1.45, 2.518, 6.59], [2.904, 5.036, 6.59], [2.904, 0.001, 6.59], [4.357, 2.518, 6.59], [-1.46, 10.909, 5.5], [4.353, 5.874, 5.5], [-0.007, 8.392, 5.5], [1.447, 10.909, 5.5], [-0.007, 3.357, 5.5], [1.447, 5.874, 5.5], [2.9, 8.392, 5.5], [2.9, 13.426, 5.5], [1.447, 0.84, 5.5], [2.9, 3.357, 5.5], [-0.007, 13.426, 5.5], [4.353, 0.84, 5.5], [2.504, 8.038, 15.155], [5.314, 10.106, 15.208], [2.499, 12.197, 15.144], [5.34, 14.251, 15.168], [2.494, 16.555, 15.124], [5.395, 18.741, 15.136], [5.363, 5.956, 15.156], [2.464, 5.808, 18.164], [5.368, 7.964, 18.218], [2.462, 10.108, 18.197], [5.365, 12.246, 18.217], [2.461, 14.401, 18.163], [5.375, 16.562, 18.156], [2.467, 18.745, 18.156], [2.456, 7.948, 21.223], [5.363, 10.106, 21.223], [2.456, 12.263, 21.223], [5.363, 14.421, 21.223], [2.456, 16.578, 21.223], [5.363, 18.736, 21.223], [5.363, 5.79, 21.223], [2.456, 5.79, 24.199], [5.363, 7.948, 24.199], [2.456, 10.106, 24.199], [5.363, 12.263, 24.199], [2.456, 14.421, 24.199], [5.363, 16.578, 24.199], [2.456, 18.736, 24.199]]}, "work_of_adhesion_is_capped": "The calculated work to part is larger than the metal's own work of cohesion, so the work of adhesion is the latter. The work to part is the interface's, and a margin of under about 0.1 J/m² doesn't settle which would break first.", "run_times": ["search of a film's placings with PET-MAD (100 atoms): 47 s on 16 vCPUs (AMD EPYC).", "r²SCAN+rVV10 relaxation of a slab, 5 runs (28 to 100 atoms): 22 to 419 s each on 16 vCPUs (AMD EPYC, Intel Xeon)."]}